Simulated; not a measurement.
{"formula": "VMoN2", "space_group": "P6_3/mmc", "property": "magnetic moments under pressure", "method": {"name": "r²SCAN, from cells of slightly less and more volume with the shape and atoms relaxed, at 0 K", "program": "dft", "known_error": "In our tests of r²SCAN on three strongly magnetic metals, the net moment's fall with pressure was within 12% of the measured one in two of them, but three times too small in YFe₂, and in 29 crystals whose d ln m/d ln V was 1 or more, another meta-GGA found no magnetic order in half, and typically differed by a factor of two in the rest."}, "notes": ["The remaining notes are on the crystal's structure and ground state.", "r²SCAN can give a metal moments that are too large, or that the real one lacks, and can choose the wrong order."], "caution": "The crystal's structure or ground state is in some doubt; see the notes after the results.", "structure": {"cell": {"a": 2.845, "c": 10.847}, "sites": [["V", "2a", 0, 0, 0], ["Mo", "2b", 0, 0, 0.25], ["N", "4f", "1/3", "2/3", 0.1238]], "relaxed_in": "r²SCAN", "starting_structure": "a guess, made by putting other elements into another crystal's structure, and relaxing or resizing it with learned potentials"}, "values": {"log_moment_slope_with_log_volume": 4.38, "hydrostatic_bulk_modulus_GPa": 288}, "ground_state": {"method": "r²SCAN", "program": "dft", "energy_above_hull_meV_per_atom": 38, "magnetic_order": "antiferromagnetic"}, "notes_on_the_results": {"notes": ["With 2% less and more volume (steps of 0.02 in ln V), and the shape and atoms relaxed, in the same magnetic order, the pressure changes by +6.31 and −5.20 GPa, which is a bulk modulus of 288 GPa. Each 1% of volume changes a by 0.38% and c by 0.24%.", "The integral of the spin density's size, which is 0.41 μB per atom, changes by −6.69% when squeezed and by +10.81% when stretched, so d ln m/d ln V is 4.38.", "The remaining notes are on the crystal's structure and ground state.", "In its magnetic order, a distortion shifts atoms by up to 0.01 Å, which is averaged out in the structure that is given."]}, "run_times": {"this_property": ["r²SCAN relaxation in a fixed cell, 8 runs (16 atoms, 540 k-points, spin-polarised): from 15 s to 43 s (both of those: 3 steps) on 16 vCPUs, summing to 3.8 min."]}}